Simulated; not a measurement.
{"formula": "LiCaBiCl6", "space_group": "P-31c", "property": "effective masses", "method": {"name": "r²SCAN+rVV10 without spin–orbit coupling or phonons, as the bare bands' conductivity masses, averaged over each edge's carriers at 300 K", "program": "The DFT code and BoltzTraP2 26.3.1"}, "notes": ["A carrier's mass is the harmonic mean over directions.", "The distance to the next band is the least at one k-point, among the states within 0.1 eV of the edge.", "Spin–orbit coupling on its heavy atoms can change the masses markedly.", "Values are capped at 50 mₑ. A heavier mass is only rough, and the interpolation's noise can make it far too light.", "Coordinates of k are in the reciprocal axes of the conventional cell.", "The remaining notes are on the crystal's structure and ground state.", "Without spin–orbit coupling, the gap in r²SCAN+rVV10 of a compound of Pb, Bi or Po can be far wider than the real one, as it is in PbTe and Bi₂Te₃.", "With spin–orbit coupling a gap in r²SCAN+rVV10 is usually too narrow, so it needn't be nearer the real one than the gap without."], "caution": "Some of these results are doubtful; see the notes after them.", "structure": {"cell": {"a": 6.789, "c": 11.605}, "sites": [["Li", "2b", 0, 0, 0], ["Ca", "2c", "1/3", "2/3", 0.25], ["Bi", "2d", "2/3", "1/3", 0.25], ["Cl", "12i", 0, 0.3301, 0.6211]], "relaxed_in": "r²SCAN+rVV10", "starting_structure": "a calculated one from the Alexandria database"}, "values": {"electron_mass_mₑ": 2.3, "electron_masses_by_direction_mₑ": {"in the ab plane": 1.6, "along c": "over 50"}, "electron_density_of_states_mass_mₑ": 4.0, "effective_density_of_conduction_states_at_300_K_per_cm3": 2e+20, "conduction_bottom_at": "A", "distance_to_the_next_conduction_band_eV": 0.0, "hole_mass_mₑ": 7.8, "hole_masses_by_direction_mₑ": {"in the ab plane": 7.0, "along c": 10}, "hole_density_of_states_mass_mₑ": 15, "effective_density_of_valence_states_at_300_K_per_cm3": 1.5e+21, "valence_top_at": "near k = (0.23, −0.11, 0.37)", "distance_to_the_next_valence_band_eV": 0.0}, "ground_state": {"method": "r²SCAN+rVV10", "program": "dft", "energy_above_hull_meV_per_atom": 32, "magnetic_order": "none"}, "notes_on_the_results": {"notes": ["Electrons, whose edge lies at A: 1.58 mₑ in the ab plane and 53 along c, with a harmonic mean of 2.33. Their density-of-states mass, with all bands and valleys, is 3.98 mₑ. Two bands meet at the edge, to within 5 meV.", "The valence band comes within 0.02 eV of its top at A too.", "With spin–orbit coupling the conduction bottom is at Γ, so the electrons' masses may differ from these."], "on_the_method": {"known_error": "We have no test on bands as narrow as its holes', whose masses depend strongly on the functional, and whose real carriers often hop as small polarons."}}, "run_times": {"this_property": ["r²SCAN+rVV10 single point with band energies, 5 runs (18 atoms, 32 k-points): from 5 s (bands at 24 k-points) to 44 s (bands at 320 k-points) on 16 vCPUs, summing to 83 s.", "r²SCAN+rVV10 single point with band energies (18 atoms, 32 k-points, bands at 2 k-points): 17 s on 4 vCPUs (Intel Xeon).", "BoltzTraP2, band interpolation and Boltzmann transport (18 atoms, 12 bands, 142 irreducible k-points): 5 s on 4 vCPUs (AMD EPYC).", "Together these used 24 vCPU-minutes."]}}